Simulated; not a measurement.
{"material": "amorphous Ca₅₄B₂₄Si₁₅Zr₇", "nominal_atomic_percent": {"B": 24.0, "Ca": 54.0, "Si": 15.0, "Zr": 7.0}, "how_its_cells_were_made": "The learned potential PET-MAD-S 1.6 cooled 6 melts of about 100 atoms (starting temperature 2600 to 2900 K) at 72 to 80 K/ps, with its pressure corrected to DFT's, to 45% of their starting temperature, and then to 300 K in a few ps. VASP, in r²SCAN at one k-point, without spin, then relaxed each glass's atoms and volume at 0 K. So fast a quench leaves more disorder than a real glass has, and the composition may really crystallise or unmix.", "cell": "Number 1 of 6. One cell's values scatter about the glass's.", "atoms_in_the_cell": {"B": 24, "Ca": 54, "Si": 15, "Zr": 7}, "structure": {"method": "A learned potential's quench, relaxed in r²SCAN by VASP.", "cubic_cell_side_angstrom": 13.761, "positions_angstrom": {"B": [[8.18, 6.92, 11.05], [6.21, 6.14, 2.93], [3.93, 6.86, 5.04], [7.66, 5.74, 12.09], [7.12, 3.94, 7.36], [5.55, 6.3, 4.58], [11.1, 4.13, 9.56], [12.41, 4.88, 9.97], [13.45, 5.99, 10.59], [2.8, 1.81, 3.34], [6.85, 4.53, 12.76], [9.88, 3.48, 8.75], [8.3, 7.75, 1.07], [12.46, 13.2, 3.51], [3.91, 5.59, 8.48], [3.23, 6.49, 9.67], [1.33, 1.19, 3.44], [11.3, 12.15, 3.59], [5.36, 7.48, 5.77], [0.18, 0.06, 3.34], [6.06, 4.08, 0.44], [7.28, 7.37, 2.33], [5.82, 4.72, 1.97], [8.44, 3.59, 8.17]], "Ca": [[7.35, 10.05, 1.36], [10.58, 5.54, 11.86], [7.82, 1.95, 0.47], [1.47, 4.7, 8.9], [13.32, 6.71, 13.64], [13.52, 10.42, 12.29], [5.0, 13.31, 10.67], [8.38, 12.76, 12.36], [1.44, 0.22, 8.93], [1.21, 6.61, 5.15], [2.62, 10.61, 9.19], [12.52, 10.24, 9.02], [4.54, 2.67, 8.61], [5.43, 12.0, 7.42], [2.85, 9.88, 5.07], [8.29, 1.1, 7.52], [1.96, 3.1, 5.57], [5.87, 5.6, 10.16], [5.84, 11.85, 3.91], [4.72, 2.58, 12.5], [10.69, 9.28, 0.25], [2.72, 13.12, 2.23], [12.42, 2.47, 8.03], [6.87, 8.6, 8.41], [6.6, 9.62, 11.48], [12.32, 6.77, 8.13], [12.07, 12.87, 6.28], [5.77, 6.86, 0.1], [4.93, 1.36, 5.18], [11.43, 2.7, 0.75], [1.85, 13.3, 5.48], [12.35, 9.33, 5.5], [7.12, 3.73, 4.18], [8.72, 10.76, 5.69], [12.68, 2.07, 4.31], [8.47, 5.2, 1.19], [10.03, 4.01, 6.06], [8.37, 2.86, 10.86], [13.46, 3.23, 11.65], [2.29, 7.6, 1.9], [11.56, 0.08, 10.9], [9.92, 8.2, 3.1], [5.42, 12.79, 0.46], [9.11, 5.99, 8.77], [13.73, 11.01, 2.69], [2.58, 5.37, 12.02], [7.91, 7.06, 5.46], [1.43, 3.27, 1.59], [1.56, 0.2, 12.61], [12.14, 5.43, 3.17], [3.26, 10.0, 12.82], [9.52, 0.45, 3.93], [11.39, 12.89, 0.9], [9.09, 11.61, 9.08]], "Si": [[4.01, 4.65, 0.81], [8.17, 12.91, 1.66], [2.37, 2.39, 10.72], [0.66, 11.0, 6.84], [10.67, 11.13, 11.61], [9.69, 11.28, 2.8], [12.39, 7.81, 11.0], [13.08, 8.13, 2.72], [8.61, 7.66, 12.9], [4.14, 8.19, 10.39], [4.12, 10.24, 1.96], [1.01, 8.65, 7.55], [6.74, 0.72, 2.91], [9.93, 8.77, 7.66], [5.8, 9.5, 5.89]], "Zr": [[5.35, 8.33, 3.46], [4.02, 4.89, 3.53], [1.29, 7.76, 10.28], [9.88, 8.68, 10.71], [3.7, 7.71, 7.55], [4.79, 2.34, 2.02], [5.13, 5.11, 6.58]]}}, "density": {"method": "The volume that VASP's r²SCAN gave after the learned potential's quench.", "known_error": "Against 31 measured amorphous metals it was 3% high on average, and its root-mean-square error in a change was 9%.", "g_per_cm3": 2.22}, "resistivity": {"method": "Calculated by the Kubo–Greenwood formula, in r²SCAN without spin, by our plane-wave PAW DFT code, at 500 eV on a shifted 3×3×3 mesh. The formula's delta function is broadened to a half-width of 0.1 eV at 1/e of its height. The conductivity is averaged over the axes. The structure is VASP's relaxed one, with no thermal motion, so the temperature enters only by the Fermi function. Spin–orbit coupling, localisation beyond the cell, and a real sample's impurities, voids and surfaces are left out.", "known_error": "It narrowly missed our bar on 93 measured amorphous metals with under 40% of Mn, Fe and Co. It was about 10% low on average, and the root-mean-square error of the logarithm was 26% (32% among films), against 53% for one constant. By a split made afterwards, the 71 that are based on transition metals give 21% against 28%, with 83% of clearly different pairs in the right order, where our bar is 85%. All ten that measure over 300 µΩ cm came out at 0.4 to 0.7 of that. Only one of the 93 held nitrogen, and none was a boride or phosphide of an early transition metal.", "at_300_k_microohm_cm": 368.0, "at_other_broadenings_microohm_cm": {"0.05 eV": 376.0, "0.2 eV": 362.0, "0.4 eV": 335.0}, "notes_on_the_results": {"cautions": ["The ten checked alloys that were calculated at over 200 µΩ cm came out at 0.5 to 1.4 of their measured values, and mostly too low."]}}, "density_of_states": {"method": "Our sums over the same levels, in r²SCAN without spin, by our plane-wave PAW DFT code, each broadened by exp(−x²/s²) with s = 0.15 eV, and counting both spins.", "known_error": "It wasn't checked against measurements. A measured Sommerfeld coefficient is larger than the bare one, by the electrons' coupling to vibrations and spins.", "at_the_fermi_level_per_ev_and_atom": 0.53}, "run_times": ["r²SCAN ground state and Kubo–Greenwood sums in our DFT code (100 atoms): 259 s on 16 vCPUs (AMD EPYC)."]}